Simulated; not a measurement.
{"formula": "Rb2KGaF6", "space_group": "Fm-3m", "property": "phonon spectrum", "method": {"name": "harmonic phonons by finite displacements in r²SCAN", "program": "Our DFT code for the forces and phonopy 4.13 for the interpolation, with our own scripts for the force constants and sums", "known_error": "In our tests of r²SCAN, 11 of 136 crystals with a measured structure had an imaginary mode, and in 7 crystals whose lowest mode was at 20i to 73i cm⁻¹, VASP's lay within 9 cm⁻¹ of it."}, "notes": ["The force constants are from frozen waves at 8 distinct wavevectors, on a superlattice that is at least 24 Å across.", "The LO–TO splitting is from Born charges and ε∞ found by perturbation theory in our DFT code with r²SCAN.", "The zone's boundary is listed only where a wave doubles the cell.", "The dispersion's lines are in the reciprocal axes of the conventional cell, and run from Γ up to the wave that doubles the primitive cell. At ζ = 0 the longitudinal modes have their shift for that direction.", "A negative frequency is an imaginary one.", "The remaining notes are on the crystal's structure and ground state.", "The gap of a halide in r²SCAN is typically 25 to 35% too narrow, by our tests."], "caution": "Some of these results are doubtful; see the notes after them.", "structure": {"cell": {"a": 8.79}, "sites": [["Rb", "8c", 0.25, 0.25, 0.25], ["K", "4a", 0, 0, 0], ["Ga", "4b", 0.5, 0.5, 0.5], ["F", "24e", 0.2843, 0, 0]], "relaxed_in": "r²SCAN", "starting_structure": "a calculated one from the Materials Project"}, "values": {"has_imaginary_modes": true, "most_imaginary_frequency_cm-1": -40, "most_imaginary_at": "Γ", "highest_frequency_cm-1": 549, "optical_frequencies_at_gamma_cm-1": [-40, -40, -40, 67, 67, 67, 72, 72, 72, 157, 157, 157, 183, 183, 183, 258, 258, 258, 282, 282, 282, 397, 397, 492, 492, 492, 549], "frequencies_at_zone_boundary_cm-1": {"X": [-34, 51, 51, 51, 51, 52, 54, 54, 71, 71, 91, 92, 164, 164, 164, 183, 183, 183, 246, 246, 273, 290, 290, 323, 397, 442, 493, 493, 498, 546], "L": [-14, 29, 29, 58, 58, 59, 59, 64, 72, 90, 90, 121, 153, 167, 167, 176, 176, 185, 252, 252, 273, 278, 278, 308, 403, 403, 490, 490, 539, 549]}, "dispersion_cm-1": {"(ζ, 0, 0)": {"ζ = 0": [-40, -40, -40, 0, 0, 0, 67, 67, 67, 72, 72, 104, 157, 157, 157, 183, 183, 214, 258, 258, 258, 282, 282, 309, 397, 397, 492, 492, 540, 549], "ζ = 1/2": [-37, 19, 19, 31, 31, 60, 64, 64, 69, 71, 71, 128, 160, 160, 161, 181, 183, 183, 252, 252, 265, 286, 286, 311, 397, 414, 492, 492, 526, 549], "ζ = 1": [-34, 51, 51, 51, 51, 52, 54, 54, 71, 71, 91, 92, 164, 164, 164, 183, 183, 183, 246, 246, 273, 290, 290, 323, 397, 442, 493, 493, 498, 546]}, "(ζ, ζ, 0)": {"ζ = 0": [-40, -40, -40, 0, 0, 0, 67, 67, 67, 72, 72, 104, 157, 157, 157, 183, 183, 214, 258, 258, 258, 282, 282, 309, 397, 397, 492, 492, 540, 549], "ζ = 1/2": [12, 22, 30, 44, 56, 58, 61, 68, 72, 74, 90, 118, 157, 162, 167, 176, 183, 183, 252, 257, 257, 278, 299, 305, 403, 408, 490, 494, 529, 549], "ζ = 1": [-34, 51, 51, 51, 51, 52, 54, 54, 71, 71, 91, 92, 164, 164, 164, 183, 183, 183, 246, 246, 273, 290, 290, 323, 397, 442, 493, 493, 498, 546]}, "(ζ, ζ, ζ)": {"ζ = 0": [-40, -40, -40, 0, 0, 0, 67, 67, 67, 72, 72, 104, 157, 157, 157, 183, 183, 214, 258, 258, 258, 282, 282, 309, 397, 397, 492, 492, 540, 549], "ζ = 1/4": [-30, -20, -20, 40, 40, 56, 65, 65, 67, 79, 79, 105, 155, 162, 162, 180, 180, 202, 255, 255, 265, 280, 280, 308, 400, 400, 491, 491, 539, 549], "ζ = 1/2": [-14, 29, 29, 58, 58, 59, 59, 64, 72, 90, 90, 121, 153, 167, 167, 176, 176, 185, 252, 252, 273, 278, 278, 308, 403, 403, 490, 490, 539, 549]}}, "density_of_states": {"bin_width_cm-1": 40, "percent_of_modes": [6, 24, 7, 3, 17, 0, 11, 9, 0, 2, 5, 0, 8, 6], "percent_imaginary": 3.3}, "mean_frequency_cm-1": null, "zero_point_energy_meV_per_atom": null, "vibrational_entropy_J_per_K_mol_atoms": null, "isochoric_heat_capacity_J_per_K_mol_atoms": null}, "ground_state": {"method": "r²SCAN", "program": "our DFT code", "energy_above_hull_meV_per_atom": 0, "magnetic_order": "none"}, "notes_on_the_results": {"notes": ["There are imaginary modes at 6 of the 8 wavevectors that were calculated. The lowest calculated mode is 40i cm⁻¹ at Γ. It has 100% of its kinetic energy on F. F moves furthest. So the crystal would distort at 0 K, unless zero-point motion prevents it. Heat can make such a structure stable, which harmonic phonons can't show.", "The optical frequencies at Γ are without the shift of the longitudinal modes, which takes none above the highest.", "The sums over the modes don't count as values, since they need every mode to be real. With every imaginary mode, which is 3.3% of all, taken as a real one of the same size, the sums over the zone give a mean frequency of 209 cm⁻¹, a zero-point energy of 38.8 meV per atom, and at 298 K an entropy of 35.6 and a heat capacity of 22.2 J/(K·mol of atoms). The lowest gap in the spectrum runs from 128 to 153 cm⁻¹."]}, "run_times": {"this_property": ["Our DFT code, r²SCAN single point, 13 runs: from 8 s (10 atoms, 4×4×4 k-mesh) to 26 s (20 atoms, 32 k-points) on 4 vCPUs (AMD EPYC), summing to 4.1 min.", "Our DFT code, r²SCAN single point, 25 runs (40 atoms, 16 k-points): 11 to 18 s each on 16 vCPUs (AMD EPYC), summing to 6.3 min.", "Our DFT code, r²SCAN DFPT permittivity and Born charges with their ground state (10 atoms, 4×4×4 k-mesh, further k-points of its own for the field's response): 10 s on 4 vCPUs (AMD EPYC).", "phonopy, phonon spectrum and thermal properties from given force constants (10 atoms): 3 s on 4 vCPUs (AMD EPYC).", "phonopy, phonon density of states from given force constants (10 atoms): 3 s on 4 vCPUs (AMD EPYC).", "phonopy, phonon dispersion from given force constants (10 atoms): 2 s on 4 vCPUs (AMD EPYC).", "Together these used 2.0 vCPU-hours."]}}